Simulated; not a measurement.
{"formula": "BaLaAuSe3", "space_group": "Cmcm", "property": "band gap under pressure", "method": {"name": "r²SCAN+rVV10, from cells of slightly less and more volume with the shape and atoms relaxed, at 0 K", "program": "dft", "known_error": "In our tests of r²SCAN on nine mostly stiff crystals without moments, the gap's dE/d ln V was on average 1.0 eV from the measured one and its dE/dP 7 meV per GPa, though a soft crystal's error per GPa can be many times that."}, "notes": ["The slopes leave out spin–orbit coupling, which can change them.", "The remaining notes are on the crystal's structure and ground state.", "The gap in r²SCAN+rVV10 is typically 20 to 30% too narrow, by our tests."], "caution": "Some of these results are doubtful; see the notes after them.", "structure": {"cell": {"a": 4.333, "b": 14.15, "c": 11.041}, "sites": [["Ba", "4c", 0, 0.2496, 0.25], ["La", "4a", 0, 0, 0], ["Au", "4c", 0, 0.5336, 0.25], ["Se", "4c", 0, 0.9194, 0.25], ["Se", "8f", 0, 0.3569, 0.5598]], "relaxed_in": "r²SCAN+rVV10", "starting_structure": "a calculated one from the Open Quantum Materials Database"}, "values": {"gap_slope_with_pressure_meV_per_GPa": -16.1, "gap_slope_with_log_volume_eV": 0.78, "least_direct_gap_slope_with_log_volume_eV": -1.2, "hydrostatic_bulk_modulus_GPa": 48.1}, "ground_state": {"method": "r²SCAN+rVV10", "program": "dft", "energy_above_hull_meV_per_atom": 9, "band_gap_eV": 1.73, "band_gap_with_spin_orbit_eV": 1.68, "magnetic_order": "none"}, "notes_on_the_results": {"notes": ["With 2% less and more volume (steps of 0.02 in ln V), and the shape and atoms relaxed, the pressure changes by +1.01 and −0.91 GPa, which is a bulk modulus of 48.1 GPa. Each 1% of volume changes a by 0.25%, b by 0.42% and c by 0.32%.", "The r²SCAN+rVV10 gap changes by −19 meV when squeezed and by +12 meV when stretched, so dE/d ln V is 0.78 eV and dE/dP is −16.1 meV per GPa. The two sides differ, so that slope is rough.", "The least direct gap changes by +23 meV when squeezed and by −25 meV when stretched, so its dE/d ln V is −1.20 eV and its dE/dP is 25.0 meV per GPa.", "A slope of under 1 eV in the volume is within the method's error, so even its sign is unsure."]}, "run_times": {"this_property": ["r²SCAN+rVV10 relaxation in a fixed cell, 6 runs (12 atoms, 108 k-points): from 17 s (2 steps) to 24 s (4 steps) on 16 vCPUs (AMD EPYC), summing to 2.1 min.", "r²SCAN+rVV10 single point with band energies, 3 runs (12 atoms): from 11 s (24 k-points, bands at 56 k-points) to 15 s (48 k-points, bands at 56 k-points) on 16 vCPUs (AMD EPYC), summing to 40 s.", "Together these used 44 vCPU-minutes."]}}